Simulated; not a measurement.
{"series": "Responses to fields and strains: Hf0.5Zr0.5O2 with n Al on cation sites, n Gd on cation sites and n anion vacancies, in a cell of 32 formula units, stress-free", "what_changes": "the number n", "about": "These values are gathered from the members' own records, and the series may have further members that aren't given here. A pair of members is compared in the methods that have both. The methods disagree on it if two put it in opposite orders, each by more than any stated margin, and it's otherwise too close to tell if one is within that margin. Signs are counted likewise. A percentage is null where the mean size is within the margin. Agreement between methods doesn't show that they're right.", "quantities": [{"quantity": "the polar phase's mean static permittivity", "methods_and_checks": ["DFT, for one domain at 0 K, from structures that the learned potential PET-MAD proposed. Each functional has its own relaxations. Against measurements, the static permittivity of stress-free cells in r²SCAN+rVV10 had errors of −31 to +145% (8 values) in HfO2 and its alloys and −11 to +27% (6 values) in ZrO2 and its alloys."], "members": [{"member": "n = 0 (Hf16Zr16O64)", "r²SCAN+rVV10": 22.9, "r²SCAN": 23.6, "PBEsol": 24.2, "LDA": 22.7, "HSE06": 22.7}, {"member": "n = 1 (Hf15Zr15AlGdO63)", "r²SCAN+rVV10": 23.2, "r²SCAN": 24.0, "PBEsol": 24.5, "LDA": 23.1, "HSE06": 23.2}, {"member": "n = 2 (Hf14Zr14Al2Gd2O62)", "note": "Its own record lists a doubt. The polar phase's ions don't respond linearly to fields of ±1 MV/cm in r²SCAN+rVV10, so its linear values may hold only for much smaller ones.", "r²SCAN+rVV10": 29.3, "r²SCAN": 29.6, "PBEsol": 27.8, "LDA": 31.4}], "agreement": {"margin": 0.3, "all methods": {"on_each_member's_sign": {"agree": 3, "disagree": 0}, "on_each_pair's_order": {"agree": 2, "disagree": 0, "too_close_to_tell": 1}}, "r²SCAN against r²SCAN+rVV10": {"on_each_member's_sign": {"agree": 3, "disagree": 0}, "on_each_pair's_order": {"agree": 2, "disagree": 0, "too_close_to_tell": 1}, "mean_difference": 0.6, "mean_absolute_difference_as_percent_of_the_mean_size": 2.4, "mean_absolute_difference_in_changes_between_members_as_percent_of_their_mean_size": 7.8}, "PBEsol against r²SCAN+rVV10": {"on_each_member's_sign": {"agree": 3, "disagree": 0}, "on_each_pair's_order": {"agree": 2, "disagree": 0, "too_close_to_tell": 1}, "mean_difference": 0.367, "mean_absolute_difference_as_percent_of_the_mean_size": 5.4, "mean_absolute_difference_in_changes_between_members_as_percent_of_their_mean_size": 43.7}, "LDA against r²SCAN+rVV10": {"on_each_member's_sign": {"agree": 3, "disagree": 0}, "on_each_pair's_order": {"agree": 2, "disagree": 0, "too_close_to_tell": 1}, "mean_difference": 0.6, "mean_absolute_difference_as_percent_of_the_mean_size": 3.2, "mean_absolute_difference_in_changes_between_members_as_percent_of_their_mean_size": 35.9}, "HSE06 against r²SCAN+rVV10": {"on_each_member's_sign": {"agree": 2, "disagree": 0}, "on_each_pair's_order": {"agree": 0, "disagree": 0, "too_close_to_tell": 1}, "mean_difference": -0.1, "mean_absolute_difference_as_percent_of_the_mean_size": 0.4, "mean_absolute_difference_in_changes_between_members_as_percent_of_their_mean_size": 66.7}}}, {"quantity": "the polar phase's e33, in C/m²", "methods_and_checks": ["DFT, for one domain at 0 K, from structures that the learned potential PET-MAD proposed. Each functional has its own relaxations. Signs are for an axis along the polarisation, as counted from the fluorite structure. This quantity wasn't checked against measurements in HfO2 or ZrO2."], "members": [{"member": "n = 0 (Hf16Zr16O64)", "r²SCAN+rVV10": -1.52, "r²SCAN": -1.37, "PBEsol": -1.44, "LDA": -1.61, "HSE06": -1.35}, {"member": "n = 1 (Hf15Zr15AlGdO63)", "r²SCAN+rVV10": -1.52, "r²SCAN": -1.39, "PBEsol": -1.45, "LDA": -1.63, "HSE06": -1.38}, {"member": "n = 2 (Hf14Zr14Al2Gd2O62)", "note": "Its own record lists a doubt. The polar phase's ions don't respond linearly to fields of ±1 MV/cm in r²SCAN+rVV10, so its linear values may hold only for much smaller ones.", "r²SCAN": -1.89, "PBEsol": -1.97, "LDA": -3.12}]}, {"quantity": "the polar phase's d33 with its plane clamped, in pm/V", "methods_and_checks": ["DFT, for one domain at 0 K, from structures that the learned potential PET-MAD proposed. Each functional has its own relaxations. Signs are for an axis along the polarisation, as counted from the fluorite structure. This quantity wasn't checked against measurements in HfO2 or ZrO2."], "members": [{"member": "n = 0 (Hf16Zr16O64)", "r²SCAN+rVV10": -3.88, "r²SCAN": -3.48, "PBEsol": -3.82, "LDA": -4.16, "HSE06": -3.32}, {"member": "n = 1 (Hf15Zr15AlGdO63)", "r²SCAN+rVV10": -3.98, "r²SCAN": -3.67, "PBEsol": -3.97, "LDA": -4.27, "HSE06": -3.57}, {"member": "n = 2 (Hf14Zr14Al2Gd2O62)", "note": "Its own record lists a doubt. The polar phase's softest strain has a modulus of 42 GPa in r²SCAN+rVV10, 44 GPa in r²SCAN, 46 GPa in PBEsol and 12 GPa in LDA, so the constants d that involve it are uncertain. The polar phase's ions don't respond linearly to fields of ±1 MV/cm in r²SCAN+rVV10, so its linear values may hold only for much smaller ones.", "r²SCAN": -5.56, "PBEsol": -6.32, "LDA": -15.26}]}, {"quantity": "the tetragonal phase's mean static permittivity", "methods_and_checks": ["DFT, for one domain at 0 K, from structures that the learned potential PET-MAD proposed. Each functional has its own relaxations. Against measurements, the static permittivity of stress-free cells in r²SCAN+rVV10 had errors of −31 to +145% (8 values) in HfO2 and its alloys and −11 to +27% (6 values) in ZrO2 and its alloys."], "members": [{"member": "n = 0 (Hf16Zr16O64)", "r²SCAN+rVV10": 60.2, "r²SCAN": 77.3, "PBEsol": 63.4, "LDA": 46.2, "HSE06": 62.9}, {"member": "n = 1 (Hf15Zr15AlGdO63)", "note": "In r²SCAN, PBEsol and HSE06 the tetragonal cell has distorted with the cell's own period, and only 65 to 72% of the Hf and Zr that could have eight bonds keep them. That can halve its permittivity. The other methods are in a less distorted form.", "r²SCAN+rVV10": 46.0, "r²SCAN": 69.6, "PBEsol": 46.1, "LDA": 41.5, "HSE06": 51.1}, {"member": "n = 2 (Hf14Zr14Al2Gd2O62)", "note": "In every method the tetragonal cell has distorted with the cell's own period, and only 38 to 43% of the Hf and Zr that could have eight bonds keep them. That can halve its permittivity.", "r²SCAN+rVV10": 26.9, "r²SCAN": 27.7, "PBEsol": 28.7, "LDA": 26.9, "HSE06": 26.9}], "agreement": {"margin": 0.5, "all methods": {"on_each_member's_sign": {"agree": 3, "disagree": 0}, "on_each_pair's_order": {"agree": 3, "disagree": 0}}, "r²SCAN against r²SCAN+rVV10": {"on_each_member's_sign": {"agree": 3, "disagree": 0}, "on_each_pair's_order": {"agree": 3, "disagree": 0}, "mean_difference": 13.8, "mean_absolute_difference_as_percent_of_the_mean_size": 31.2, "mean_absolute_difference_in_changes_between_members_as_percent_of_their_mean_size": 68.5}, "PBEsol against r²SCAN+rVV10": {"on_each_member's_sign": {"agree": 3, "disagree": 0}, "on_each_pair's_order": {"agree": 3, "disagree": 0}, "mean_difference": 1.7, "mean_absolute_difference_as_percent_of_the_mean_size": 3.8, "mean_absolute_difference_in_changes_between_members_as_percent_of_their_mean_size": 9.3}, "LDA against r²SCAN+rVV10": {"on_each_member's_sign": {"agree": 3, "disagree": 0}, "on_each_pair's_order": {"agree": 3, "disagree": 0}, "mean_difference": -6.17, "mean_absolute_difference_as_percent_of_the_mean_size": 13.9, "mean_absolute_difference_in_changes_between_members_as_percent_of_their_mean_size": 42.0}, "HSE06 against r²SCAN+rVV10": {"on_each_member's_sign": {"agree": 3, "disagree": 0}, "on_each_pair's_order": {"agree": 3, "disagree": 0}, "mean_difference": 2.6, "mean_absolute_difference_as_percent_of_the_mean_size": 5.9, "mean_absolute_difference_in_changes_between_members_as_percent_of_their_mean_size": 15.3}}}, {"quantity": "the monoclinic phase's mean static permittivity", "methods_and_checks": ["DFT, for one domain at 0 K, from structures that the learned potential PET-MAD proposed. Each functional has its own relaxations. Against measurements, the static permittivity of stress-free cells in r²SCAN+rVV10 had errors of −31 to +145% (8 values) in HfO2 and its alloys and −11 to +27% (6 values) in ZrO2 and its alloys."], "members": [{"member": "n = 0 (Hf16Zr16O64)", "r²SCAN+rVV10": 18.5, "r²SCAN": 18.8, "PBEsol": 19.4, "LDA": 18.5, "HSE06": 18.1}, {"member": "n = 1 (Hf15Zr15AlGdO63)", "r²SCAN+rVV10": 18.5, "r²SCAN": 18.9, "PBEsol": 19.6, "LDA": 18.5, "HSE06": 18.2}, {"member": "n = 2 (Hf14Zr14Al2Gd2O62)", "note": "Its own record lists a doubt. Of two searches for the stress-free monoclinic phase, before any neutral vacancy was added, the less distorted cell was kept, which lay 11% of the way to another phase or variant. The other, at 28%, was 6 meV per formula unit lower in r²SCAN+rVV10.", "r²SCAN+rVV10": 18.4, "r²SCAN": 18.8, "PBEsol": 19.8, "LDA": 18.8, "HSE06": 18.2}], "agreement": {"margin": 0.2, "all methods": {"on_each_member's_sign": {"agree": 3, "disagree": 0}, "on_each_pair's_order": {"agree": 0, "disagree": 0, "too_close_to_tell": 3}}, "r²SCAN against r²SCAN+rVV10": {"on_each_member's_sign": {"agree": 3, "disagree": 0}, "on_each_pair's_order": {"agree": 0, "disagree": 0, "too_close_to_tell": 3}, "mean_difference": 0.367, "mean_absolute_difference_as_percent_of_the_mean_size": 2.0, "mean_absolute_difference_in_changes_between_members_as_percent_of_their_mean_size": null}, "PBEsol against r²SCAN+rVV10": {"on_each_member's_sign": {"agree": 3, "disagree": 0}, "on_each_pair's_order": {"agree": 0, "disagree": 0, "too_close_to_tell": 3}, "mean_difference": 1.13, "mean_absolute_difference_as_percent_of_the_mean_size": 6.1, "mean_absolute_difference_in_changes_between_members_as_percent_of_their_mean_size": null}, "LDA against r²SCAN+rVV10": {"on_each_member's_sign": {"agree": 3, "disagree": 0}, "on_each_pair's_order": {"agree": 0, "disagree": 0, "too_close_to_tell": 3}, "mean_difference": 0.133, "mean_absolute_difference_as_percent_of_the_mean_size": 0.7, "mean_absolute_difference_in_changes_between_members_as_percent_of_their_mean_size": null}, "HSE06 against r²SCAN+rVV10": {"on_each_member's_sign": {"agree": 3, "disagree": 0}, "on_each_pair's_order": {"agree": 0, "disagree": 0, "too_close_to_tell": 3}, "mean_difference": -0.3, "mean_absolute_difference_as_percent_of_the_mean_size": 1.6, "mean_absolute_difference_in_changes_between_members_as_percent_of_their_mean_size": null}}}]}